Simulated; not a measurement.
{"formula": "Y4AuCSb", "space_group": "Cmcm", "property": "Mössbauer parameters", "of": {"nucleus": "197Au"}, "method": {"name": "r²SCAN", "program": "dft", "known_error": "Those of linear gold(I) were 11 to 38% too small, and those of square-planar gold(III) up to 1.9 mm/s off, most of all where the measured one is near zero."}, "notes": ["Spin–orbit coupling is left out, which can move the gradients at and beside Au and Sb. In our tests it moved some heavy elements' by next to nothing, and Bi's in Bi₂Se₃ by over half.", "The line was fitted to shifts from −1.47 to +2.45 mm/s, so one outside that range may be further off."], "structure": {"cell": {"a": 6.823, "b": 15.056, "c": 6.78}, "sites": [["Y", "4c", 0, 0.0745, 0.25], ["Y", "4c", 0, 0.4105, 0.25], ["Y", "8d", 0.25, 0.25, 0], ["Au", "4c", 0, 0.8822, 0.25], ["C", "4c", 0, 0.2501, 0.25], ["Sb", "4c", 0, 0.6126, 0.25]], "relaxed_in": "r²SCAN", "starting_structure": "a calculated one from the Alexandria database"}, "values": {"sites": {"Au": {"isomer_shift_mm_per_s": null, "quadrupole_splitting_mm_per_s": 4.77, "Vzz_1e21_V_per_m2": 44.4, "asymmetry": 0.27, "Vzz_axis": "along b (towards a neighbouring Y)"}}}, "ground_state": {"method": "r²SCAN", "program": "dft", "energy_above_hull_meV_per_atom": 40, "magnetic_order": "none"}, "notes_on_the_results": {"notes": ["The parameters are for atoms at rest. Velocities are for the γ ray of 77.3 keV. The splitting has the sign of eQVzz, for the ground level's tabulated quadrupole moment Q of +547 mb (Stone, IAEA, INDC(NDS)-0833, 2021).", "At Au the isomer shift comes out as +5.74 mm/s.", "By Löwdin's projections in the DFT code, Au's d orbitals hold 9.60 electrons, and dxy + dx²−y² − (dxz + dyz)/2 − dz² is +0.03, with z along the axis of Vzz. These counts move charge from anions to cations, so they compare only between sites with like neighbours, and to about 0.03 electron. A positive imbalance makes Vzz more positive, but uneven p orbitals, which aren't counted, often outweigh it.", "The isomer shift is against a source in Pt, from the density at the nucleus by a straight line that is fitted to the measured shifts of 12 sites. It misses those by nearly a fifth of their range, so the shift isn't given as a value."]}, "run_times": {"this_property": ["r²SCAN single point with electric field gradients (14 atoms, 640 k-points): 3.4 min on 4 vCPUs (Intel Xeon).", "r²SCAN single point with electric field gradients on a coarser k-mesh as a check (14 atoms, 256 k-points): 2.0 min on 4 vCPUs (Intel Xeon).", "r²SCAN single point (14 atoms, 256 k-points): 17 s on 16 vCPUs (AMD EPYC).", "Together these used 26 vCPU-minutes."]}}